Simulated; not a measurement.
{"formula": "Y4Ni2GaGe4", "space_group": "C2/m", "property": "Bader charges", "method": {"name": "r²SCAN, with Bader's analysis of the density", "program": "our DFT code", "known_error": "In our tests on over 100 crystals, our DFT code's and VASP's mean charges of an element differed by 0.01 e in the median, and by about 0.3 e at most, in perchlorates, where our DFT code's match a calculation with all the electrons."}, "notes": ["Sites are numbered by element in the order of the structure's list, and are given only where an element's atoms differ by 0.05 e or more.", "A Bader charge is not an oxidation state: in a salt it's usually smaller, and in an alloy it also counts how the atoms share the space.", "Our own script averages the atoms' charges, and gives any maximum of the density on a bond between two like atoms of a non-metal or metalloid to those atoms.", "Electrons between the atoms, as in an electride, count as an atom's unless the density has a maximum there."], "values": {"mean_charges_e": {"Y": 1.61, "Ni": -0.62, "Ga": -0.73, "Ge": -1.12}, "charges_of_unlike_sites_e": {"Ge1": -1.18, "Ge2": -1.06}, "mean_basin_volumes_Å3": {"Y": 15.8, "Ni": 15.9, "Ga": 25.5, "Ge": 23.1}}, "structure": {"cell": {"a": 15.323, "b": 4.217, "c": 6.925, "beta": 107.99}, "sites": [["Y", "4i", 0.3485, 0, 0.0589], ["Y", "4i", 0.4088, 0, 0.6132], ["Ni", "4i", 0.2146, 0, 0.6519], ["Ga", "2a", 0, 0, 0], ["Ge", "4i", 0.0629, 0, 0.6662], ["Ge", "4i", 0.2073, 0, 0.2806]], "relaxed_in": "r²SCAN", "starting_structure": "a calculated one, made by putting other elements into a structure from the Materials Project or the Crystallography Open Database and relaxing it with the learned potential PET-OMat"}, "ground_state": {"method": "r²SCAN", "program": "our DFT code", "energy_above_hull_meV_per_atom": 12, "magnetic_order": "none"}, "run_times": {"this_property": ["Our DFT code, r²SCAN single point with Bader charges (11 atoms, 432 k-points): 21 s on 16 vCPUs (AMD EPYC)."]}}